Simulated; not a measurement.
{"formula": "Pt4Sn5", "space_group": "P6_3/mmc", "property": "Bader charges", "method": {"name": "r²SCAN, with Bader's analysis of the density", "program": "our DFT code", "known_error": "In our tests on over 100 crystals, our DFT code's and VASP's mean charges of an element differed by 0.01 e in the median, and by about 0.3 e at most, in perchlorates, where our DFT code's match a calculation with all the electrons."}, "notes": ["Sites are numbered by element in the order of the structure's list, and are given only where an element's atoms differ by 0.05 e or more.", "A Bader charge is not an oxidation state: in a salt it's usually smaller, and in an alloy it also counts how the atoms share the space.", "Our own script averages the atoms' charges, and gives any maximum of the density on a bond between two like atoms of a non-metal or metalloid to those atoms.", "Electrons between the atoms, as in an electride, count as an atom's unless the density has a maximum there.", "The values leave out spin–orbit coupling."], "values": {"mean_charges_e": {"Pt": -1.03, "Sn": 0.82}, "charges_of_unlike_sites_e": {"Pt1": -1.15, "Pt2": -0.91, "Sn1": 0.88, "Sn2": 0.85, "Sn3": 0.76}, "mean_basin_volumes_Å3": {"Pt": 23.0, "Sn": 19.5}}, "structure": {"cell": {"a": 4.259, "c": 24.129}, "sites": [["Pt", "4f", "1/3", "2/3", 0.5798], ["Pt", "4f", "1/3", "2/3", 0.694], ["Sn", "2c", "1/3", "2/3", 0.25], ["Sn", "4e", 0, 0, 0.1409], ["Sn", "4f", "1/3", "2/3", 0.0387]], "relaxed_in": "r²SCAN", "starting_structure": "a calculated one from the Open Quantum Materials Database"}, "ground_state": {"method": "r²SCAN", "program": "our DFT code", "energy_above_hull_meV_per_atom": 16, "magnetic_order": "none"}, "run_times": {"this_property": ["Our DFT code, r²SCAN single point with Bader charges (18 atoms, 288 k-points): 87 s on 4 vCPUs (Intel Xeon)."]}}